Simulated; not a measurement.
{"formula": "NaMg3Al6Si6O18(BO3)3(OH)4", "space_group": "R3m", "property": "dielectric response", "method": {"name": "r²SCAN perturbation theory, at 0 K", "program": "dft"}, "notes": ["Harmonic stretches of bonds to H lie several per cent above the real ones.", "Any group that turns in the real crystal, and would add to the static permittivity, is held here in one orientation.", "The indices and the reflectance, at normal incidence, hold well below the gap and above the vibrations, and the polarisability is by Clausius and Mossotti's relation. A single permittivity is a mean over directions, and the single index and the reflectance follow from the mean electronic permittivity. The principal indices are listed lowest first, and the birefringence is their spread.", "Tensors have x along a and y in the plane of a and b, and a Born tensor is that of the atom at its site's listed position, with a row for each direction of the field. An element's sites are numbered in the structure's order.", "The listed frequencies are harmonic, at Γ and transverse, with each degenerate set given once. Stability away from Γ wasn't calculated.", "The static permittivity is for a cell that keeps its shape, so it leaves out any part from a piezoelectric strain.", "The remaining notes are on the crystal's structure and ground state.", "The gap in r²SCAN is typically 20 to 30% too narrow, by our tests."], "values": {"static_permittivity": 6.48, "electronic_permittivity": 2.63, "ionic_permittivity": 3.86, "refractive_index": 1.62, "principal_refractive_indices": [1.606, 1.627, 1.627], "birefringence": 0.021, "reflectance_below_the_gap": 0.056, "electronic_polarisability_Å3_per_formula_unit": 44.4, "static_permittivity_tensor": [[7.03, 0, 0], [0, 7.03, 0], [0, 0, 5.37]], "electronic_permittivity_tensor": [[2.65, 0, 0], [0, 2.65, 0], [0, 0, 2.58]], "born_charges_e": [{"site": "Na", "mean": 1.16, "tensor": [[1.15, 0, 0], [0, 1.15, 0], [0, 0, 1.18]]}, {"site": "Mg", "mean": 2.03, "tensor": [[2.08, 0.06, -0.01], [0.06, 2.14, 0.01], [-0.07, 0.04, 1.88]]}, {"site": "Al", "mean": 3.05, "tensor": [[2.98, 0.04, 0.08], [0, 3.04, 0.04], [0, -0.22, 3.13]]}, {"site": "H1", "mean": 0.34, "tensor": [[0.48, 0, 0], [0, 0.48, 0], [0, 0, 0.06]]}, {"site": "H2", "mean": 0.44, "tensor": [[0.43, 0, -0.07], [0, 0.43, 0.04], [-0.06, 0.04, 0.44]]}, {"site": "Si", "mean": 3.22, "tensor": [[3.35, 0, 0.09], [0.02, 3.32, 0.21], [0.22, -0.04, 3.0]]}, {"site": "B", "mean": 2.19, "tensor": [[2.69, 0.07, -0.24], [0.07, 2.77, 0.14], [-0.3, 0.17, 1.12]]}, {"site": "O1", "mean": -1.36, "tensor": [[-1.5, 0, 0], [0, -1.5, 0], [0, 0, -1.07]]}, {"site": "O2", "mean": -1.76, "tensor": [[-1.55, -0.69, 0], [-0.69, -2.35, 0], [0.02, -0.01, -1.39]]}, {"site": "O3", "mean": -1.42, "tensor": [[-1.4, -0.22, 0.03], [-0.22, -1.65, -0.02], [-0.05, 0.03, -1.2]]}, {"site": "O4", "mean": -1.79, "tensor": [[-1.61, -0.73, -0.06], [-0.73, -2.46, 0.04], [-0.09, 0.05, -1.29]]}, {"site": "O5", "mean": -1.67, "tensor": [[-2.09, 0.35, 0.22], [0.35, -1.68, -0.13], [0.23, -0.13, -1.24]]}, {"site": "O6", "mean": -1.72, "tensor": [[-1.38, 0.15, -0.01], [0.14, -1.59, -0.25], [-0.03, -0.2, -2.19]]}, {"site": "O7", "mean": -1.81, "tensor": [[-1.59, -0.42, 0.13], [-0.42, -2.09, -0.32], [0.08, -0.41, -1.74]]}, {"site": "O8", "mean": -1.79, "tensor": [[-2.29, -0.54, -0.1], [-0.51, -1.69, 0.25], [-0.06, 0.27, -1.38]]}], "infrared_active_frequencies_cm-1": [109, 133, 145, 170, 170, 196, 208, 211, 227, 230, 233, 249, 249, 275, 278, 283, 291, 299, 299, 308, 314, 329, 334, 338, 347, 353, 354, 366, 376, 379, 393, 402, 402, 406, 412, 424, 428, 433, 448, 457, 457, 466, 471, 476, 488, 495, 506, 507, 510, 526, 532, 558, 583, 600, 623, 629, 648, 651, 679, 685, 704, 708, 719, 737, 759, 761, 777, 948, 962, 976, 992, 1003, 1029, 1041, 1043, 1053, 1055, 1102, 1253, 1360, 1412, 3742, 3742, 3952], "permittivity_that_each_adds": [0.04, 0.01, 0.01, 0.18, 0.02, 0.0, 0.04, 0.0, 0.03, 0.18, 0.05, 0.02, 0.0, 0.01, 0.07, 0.0, 0.01, 0.1, 0.02, 0.0, 0.0, 0.09, 0.07, 0.0, 0.05, 0.03, 0.01, 0.05, 0.04, 0.05, 0.03, 0.01, 0.03, 0.3, 0.0, 0.1, 0.06, 0.01, 0.0, 0.09, 0.13, 0.0, 0.3, 0.0, 0.48, 0.03, 0.02, 0.0, 0.22, 0.0, 0.0, 0.04, 0.07, 0.0, 0.01, 0.02, 0.0, 0.03, 0.0, 0.03, 0.05, 0.0, 0.02, 0.01, 0.04, 0.0, 0.01, 0.01, 0.01, 0.16, 0.07, 0.02, 0.01, 0.09, 0.0, 0.01, 0.01, 0.02, 0.05, 0.05, 0.0, 0.0, 0.0, 0.0], "other_optical_frequencies_cm-1": [143, 162, 227, 247, 286, 319, 342, 374, 398, 401, 440, 455, 490, 545, 622, 689, 957, 963, 977, 1028, 1100, 1299], "highest_polar_longitudinal_frequency_cm-1": 3952}, "measured": ["Measured: refractive index 1.65 (dravite, at 589 nm, single value).", "Measured: size of the birefringence 0.018 (dravite, single crystal, at 589 nm, brown natural gem tourmaline)."], "structure": {"cell": {"a": 15.968, "c": 7.185}, "sites": [["Na", "3a", 0, 0, 0.0007], ["Mg", "9b", 0.0632, 0.9368, 0.6303], ["Al", "18c", 0.0352, 0.405, 0.3109], ["H", "3a", 0, 0, 0.3476], ["H", "9b", 0.1346, 0.8654, 0.8797], ["Si", "18c", 0.0018, 0.1923, 0.259], ["B", "9b", 0.2233, 0.7767, 0.47], ["O", "3a", 0, 0, 0.4801], ["O", "9b", 0.0925, 0.9075, 0.1688], ["O", "9b", 0.1351, 0.8649, 0.7453], ["O", "9b", 0.2405, 0.7595, 0.8562], ["O", "9b", 0.2716, 0.7284, 0.4459], ["O", "18c", 0.0093, 0.1984, 0.4809], ["O", "18c", 0.0483, 0.3811, 0.8422], ["O", "18c", 0.1228, 0.3952, 0.4809]], "relaxed_in": "r²SCAN", "starting_structure": "a calculated one from the Materials Cloud three-dimensional crystals database, as copied in the data set Massive Atomic Diversity"}, "ground_state": {"method": "r²SCAN", "program": "dft", "energy_above_hull_meV_per_atom": 0, "magnetic_order": "none"}, "notes_on_the_results": {"notes": ["Of the 3.86 that the ions add to the mean permittivity, 0.48 comes from the vibration at 488 cm⁻¹ (kinetic energy 54% O, 19% Mg and 16% Al). The lowest vibration that adds 0.1 or more is at 170 cm⁻¹ (46% O, 18% Mg and 14% Si), and adds 0.18. The polar vibrations' mean frequency, weighted by what each adds and taken over inverse squares, is 362 cm⁻¹. That leaves out those under 170 cm⁻¹, which together add only 0.06.", "The lowest optical vibration's kinetic energy is 72% Na and 13% O, and the highest one's 94% H."], "on_the_method": {"known_error": "In our tests against measurements, in r²SCAN, electronic permittivities of main-group and closed-shell compounds were typically 4% too high (65 crystals), and static ones under 20 were 4% off (85, mostly measured at room temperature), but no tested crystal was molecular or hydrogen-bonded."}}, "run_times": {"this_property": ["r²SCAN DFPT Γ-point phonons, permittivity and Born charges with their ground state (54 atoms, 28 k-points, further k-points of its own for the field's response): 2.5 min on 16 vCPUs (AMD EPYC)."]}}